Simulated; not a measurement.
{"formula": "BaSiN2", "space_group": "Cmce", "property": "infrared spectrum", "method": {"name": "r²SCAN, from the harmonic vibrations at Γ and the Born charges", "program": "dft", "known_error": "In our tests of r²SCAN on 200 measured infrared and Raman lines of 41 crystals, half of the frequencies were within 1.6% and nine in ten within 7%, soft ones worst, but no intensity was compared with a measurement."}, "notes": ["By symmetry, the optical modes are 7Ag + 5B1g + 4B2g + 8B3g, seen in Raman spectra alone; 7B1u + 6B2u + 4B3u, seen in infrared spectra alone; and 4Au, seen in neither.", "The lines are at their harmonic, transverse frequencies. Stability away from Γ wasn't calculated. Only some are described one by one, mostly the strongest. Intensities are areas, averaged over directions and for a mole of the formula as it's written. A relative one has the largest as 100, and is null where symmetry forbids the line. Brackets give the direction of the field that is absorbed. Only the main shares of the kinetic energy are given. A line with no motion named may still stretch bonds.", "The remaining notes are on the crystal's structure and ground state.", "The gap in r²SCAN is typically 20 to 30% too narrow, by our tests."], "values": {"infrared_active_lines": 17, "strongest_line_cm-1": 961, "its_intensity_km_per_mol": 1064, "total_intensity_km_per_mol": 4621, "highest_polar_longitudinal_frequency_cm-1": 1065, "lines": [{"frequency_cm-1": 78, "symmetry": "Au", "relative_intensity": null, "raman_active": false, "kinetic_energy": "Ba 94%"}, {"frequency_cm-1": 145, "symmetry": "B3u (∥ a)", "relative_intensity": 19, "raman_active": false, "kinetic_energy": "N 36%, Si 35%, Ba 29%"}, {"frequency_cm-1": 155, "symmetry": "B1u (∥ c)", "relative_intensity": 21, "raman_active": false, "kinetic_energy": "N 37%, Si 34%, Ba 28%"}, {"frequency_cm-1": 447, "symmetry": "B1u (∥ c)", "relative_intensity": 24, "raman_active": false, "kinetic_energy": "N 83%, Si 17%"}, {"frequency_cm-1": 496, "symmetry": "B3u (∥ a)", "relative_intensity": 47, "raman_active": false, "kinetic_energy": "N 71%, Si 29%"}, {"frequency_cm-1": 693, "symmetry": "B1u (∥ c)", "relative_intensity": 71, "raman_active": false, "kinetic_energy": "N 72%, Si 28%", "motion": "stretches Si–N"}, {"frequency_cm-1": 769, "symmetry": "B2u (∥ b)", "relative_intensity": 76, "raman_active": false, "kinetic_energy": "N 51%, Si 49%", "motion": "stretches Si–N"}, {"frequency_cm-1": 961, "symmetry": "B3u (∥ a)", "relative_intensity": 100, "raman_active": false, "kinetic_energy": "N 78%, Si 22%", "motion": "stretches Si–N"}, {"frequency_cm-1": 1024, "symmetry": "B1u (∥ c)", "relative_intensity": 33, "raman_active": false, "kinetic_energy": "N 93%", "motion": "stretches Si–N"}, {"frequency_cm-1": 1077, "symmetry": "B3g", "relative_intensity": null, "raman_active": true, "kinetic_energy": "N 84%, Si 16%", "motion": "stretches Si–N"}], "all_absorbing_lines_cm-1": [79, 129, 145, 145, 155, 208, 310, 369, 447, 496, 531, 693, 755, 769, 793, 961, 1024], "their_relative_intensities": [0, 3, 19, 16, 21, 0, 2, 1, 24, 47, 2, 71, 15, 76, 6, 100, 33]}, "structure": {"cell": {"a": 5.612, "b": 11.444, "c": 7.595}, "sites": [["Ba", "8f", 0, 0.1638, 0.0638], ["Si", "8f", 0, 0.0487, 0.6402], ["N", "8e", 0.25, 0.4044, 0.25], ["N", "8f", 0, 0.1012, 0.4201]], "relaxed_in": "r²SCAN", "starting_structure": "a measured one from the Crystallography Open Database"}, "ground_state": {"method": "r²SCAN", "program": "dft", "energy_above_hull_meV_per_atom": 0, "magnetic_order": "none"}, "notes_on_the_results": {"notes": ["The Born charges, as means over directions and each element's atoms, are 2.77 for Ba, 2.89 for Si and −2.83 for N."]}, "run_times": {"this_property": ["r²SCAN DFPT Γ-point phonons, permittivity and Born charges with their ground state (16 atoms, 45 k-points, 96-point k-mesh for the field's response in a reduced basis): 1.8 min on 16 vCPUs (AMD EPYC)."]}}